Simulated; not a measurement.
{"formula": "AgMg(CO3)2", "space_group": "P-1", "property": "Bader charges", "method": {"name": "r²SCAN, with Bader's analysis of the density", "program": "our DFT code", "known_error": "In our tests on over 100 crystals, our DFT code's and VASP's mean charges of an element differed by 0.01 e in the median, and by about 0.3 e at most, in perchlorates, where our DFT code's match a calculation with all the electrons."}, "notes": ["Sites are numbered by element in the order of the structure's list, and are given only where an element's atoms differ by 0.05 e or more.", "A Bader charge is not an oxidation state: in a salt it's usually smaller, and in an alloy it also counts how the atoms share the space.", "Our own script averages the atoms' charges, and gives any maximum of the density on a bond between two like atoms of a non-metal or metalloid to those atoms.", "The remaining notes are on the crystal's structure and ground state.", "r²SCAN can choose the wrong magnetic order, or give one to a crystal that really has none."], "caution": "The crystal's structure or ground state is in some doubt; see the notes after the results.", "values": {"mean_charges_e": {"Ag": 1.11, "Mg": 1.78, "C": 2.39, "O": -1.28}, "charges_of_unlike_sites_e": {"O1": -1.25, "O2": -1.25, "O3": -1.33}, "mean_basin_volumes_Å3": {"Ag": 15.3, "Mg": 4.7, "C": 2.9, "O": 13.0}}, "structure": {"cell": {"a": 4.727, "b": 4.796, "c": 5.708, "alpha": 88.63, "beta": 67.77, "gamma": 61.79}, "sites": [["Ag", "1a", 0, 0, 0], ["Mg", "1g", 0, 0.5, 0.5], ["C", "2i", 0.4693, 0.7799, 0.2659], ["O", "2i", 0.2317, 0.0572, 0.2528], ["O", "2i", 0.2439, 0.2466, 0.7366], ["O", "2i", 0.427, 0.5388, 0.2792]], "relaxed_in": "r²SCAN", "starting_structure": "a calculated one from the Alexandria database"}, "ground_state": {"method": "r²SCAN", "program": "our DFT code", "energy_above_hull_meV_per_atom": 7, "magnetic_order": "antiferromagnetic"}, "notes_on_the_results": {"notes": ["The remaining notes are on the crystal's structure and ground state.", "The crystal's relaxation began in space group R-3 with 10 atoms in the primitive cell, and didn't keep that symmetry.", "Without a U, the gap in r²SCAN of a compound with moments on an open d shell can be several times too narrow."]}, "run_times": {"this_property": ["Our DFT code, r²SCAN single point with Bader charges (20 atoms, 192 k-points, spin-polarised): 48 s on 16 vCPUs (AMD EPYC)."]}}